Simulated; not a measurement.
{"title": "Dissociative adsorption, on bare Ag(111): H₂ dissociates at a bond to H", "sort": "dissociative adsorption", "process": "Steps of this sort occur in chemical vapour and atomic layer deposition. These molecules and this surface are one of many combinations that were calculated for comparison, and need not be a working process.", "equation": "H₂ → H* + H*", "notation": "A star marks what is bound to the surface.", "surface": "bare Ag(111)", "molecules": ["H₂, hydrogen"], "series": [{"series": "on several surfaces: H₂ dissociates at a bond to H", "what_changes": "the surface", "here": "bare Ag(111)"}, {"series": "on bare Ag(111): HY dissociates at a bond to H", "what_changes": "the molecule HY", "here": "H₂"}], "method": {"slab": "The slab was cut from the bulk crystal, with 4 atomic layers. The lowest 2 are held at the bulk's places. The cell has r²SCAN+rVV10's own lattice constants. For this record DFT relaxed all but the 32 held atoms of the slab's 64 (Ag₆₄), in a periodic cell of 11.53 by 11.53 Å at 120° (1.15 nm²) that is 22.5 Å high.", "dft": "Plane-wave PAW DFT in our DFT code, with a cutoff of 510 eV (around which the plane waves fade out), a 4×4 mesh of k-points shifted from Γ by 0.5 and 0.5 of a step, Gaussian smearing of 0.2 eV and a dipole correction. Each gas is one molecule in a box, at the same cutoff. Structures were converged on r²SCAN+rVV10's own forces, to 0.03 eV/Å unless a doubt says otherwise, by our optimiser, in which a learned potential only chooses the next point. Each energy is then a single point with a search for lower electronic states, magnetic ones included. The values in rev-vdW-DF2 and RPBE are such single points on r²SCAN+rVV10's structures, and not those methods' own minima or saddles. RPBE has no dispersion term, so can put a state that dispersion binds, as it does a large adsorbed molecule, far too high.", "search": "Paths were searched with the potential PET-MAD (PET-MAD-S 1.6, learned from r²SCAN without spin), with D3(BJ) added. From 2 choices of reacting atoms it relaxed 201 poses with the bonds half made, tried to climb from 13 of them to saddles, and drove the bonds from 20 other starts, and found 20 paths, repeats included. The choices were of these sorts: over one Ag atom; with the molecule's H brought to an Ag atom bonded to nine Ag, and its H to an Ag atom bonded to nine Ag. A second learned potential made 127 further searches for saddles and relaxed 200 poses of the adsorbed gas. 3 of the lowest paths were then tried in DFT. The record gives one that runs downhill from the gas if there is one, and otherwise the lowest, preferring those without side reactions. Each saddle has a negative curvature in DFT, and was followed down on both sides. A lower path, or another reaction altogether, may exist. Any barrier between the gas and the path's start wasn't searched for in DFT.", "zero_point_terms": "They are harmonic, from the vibrations of 4 atoms at and around the reacting bonds, with all the others held. Each is for r²SCAN+rVV10's own states, and needn't suit a method whose value is between others.", "warnings": "The optimiser's points go through the program's interface for dynamics, which can warn of a trajectory's energy whenever the search jumps to an unrelated structure. A real change of electronic state at a given structure shows against its single point, and is then listed as a doubt."}, "known_errors": ["This sort of step missed our check against measurements. Against 10 barriers from the gas to the dissociation of H₂, CH₄ and NH₃ on elemental metals, derived from experiments, r²SCAN+rVV10 was off by 0.34 eV on average (55% of their mean size), and too low in 9. Of 24 differences over 0.3 eV between those cases, r²SCAN+rVV10 had the right sign in 24, and was off by 0.26 eV (35%) on average. Most of the references are for a rigid face, where ours relaxes. That of H₂ on Ru is on the way in from the gas, where ours is a later saddle. No precursor was checked.", "In 97 random steps of this kind, searched with one potential, a second search with twice the tries found a path more than 0.1 eV lower, or one with no barrier, in 16, where barriers averaged 0.9 eV. Three slower ones hadn't ended, and neither search can find a mechanism that wasn't among its routes.", "On our structures, mostly of non-metals, VASP's single points repeated 133 of r²SCAN+rVV10's barriers to 0.008 eV on average (1% of their mean size), and 159 reaction energies to 0.012 eV (1%). A finer k-mesh moved such values by under 0.01 eV on average (under 1%), and by 0.17 eV at most.", "Energies are electronic ones, extrapolated to no smearing, with no zero-point, thermal or entropy terms and no spin–orbit coupling. They hold for this slab and coverage, and the slab's size wasn't varied for this case."], "reacting_bonds": {"site_and_mechanism": "with the molecule's H brought to an Ag atom bonded to nine Ag, and its H to an Ag atom bonded to nine Ag", "bonds_to_break": ["H66–H65"], "pairs_that_the_search_drew_together": ["H66–Ag53", "H65–Ag52"]}, "outcome": "One saddle was found on the path.", "values": [{"quantity": "barrier", "definition": "The energy of the saddle less that of the path's start.", "eV": {"r²SCAN+rVV10": 1.1, "rev-vdW-DF2": 1.19, "RPBE": 1.43}, "agreement": "The slab's 2 methods with dispersion span 0.09 eV, or 8% of r²SCAN+rVV10's value.", "zero_point_term_to_add_eV": {"r²SCAN+rVV10": -0.1}}, {"quantity": "saddle's energy from the gas", "definition": "The energy of the saddle less that of the reactants apart. It's negative where the saddle lies below the gas's level.", "eV": {"r²SCAN+rVV10": 1.06, "rev-vdW-DF2": 1.17, "RPBE": 1.48}, "agreement": "The slab's 2 methods with dispersion agree on the sign, and span 0.11 eV, or 10% of r²SCAN+rVV10's value. RPBE, without dispersion, has the same sign as r²SCAN+rVV10.", "zero_point_term_to_add_eV": {"r²SCAN+rVV10": -0.07}}, {"quantity": "reverse barrier", "definition": "The energy of the saddle less that of the path's end.", "eV": {"r²SCAN+rVV10": 0.53, "rev-vdW-DF2": 0.47, "RPBE": 0.5}, "agreement": "The slab's 2 methods with dispersion span 0.06 eV, or 11% of r²SCAN+rVV10's value.", "zero_point_term_to_add_eV": {"r²SCAN+rVV10": -0.06}}, {"quantity": "largest rise", "definition": "Each method's own largest rise from one state to a later one, between the reactants and the products, among the states that it calculated. In r²SCAN+rVV10 it's from the path's start to the saddle.", "eV": {"r²SCAN+rVV10": 1.1, "rev-vdW-DF2": 1.19, "RPBE": 1.48}, "agreement": "The slab's 2 methods with dispersion span 0.09 eV, or 8% of r²SCAN+rVV10's value.", "zero_point_term_to_add_eV": {"r²SCAN+rVV10": -0.1}}, {"quantity": "adsorption energy", "definition": "The energy of the path's start less that of the reactants apart. It's negative where the gas binds, before it reacts. Only places near the reacting sites were searched.", "eV": {"r²SCAN+rVV10": -0.04, "rev-vdW-DF2": -0.02, "RPBE": 0.04}, "agreement": "The slab's 2 methods with dispersion agree on the sign, and span 0.02 eV. RPBE, without dispersion, has the opposite sign to r²SCAN+rVV10.", "zero_point_term_to_add_eV": {"r²SCAN+rVV10": 0.02}}, {"quantity": "reaction energy", "definition": "The energy of the path's end less that of the reactants apart. It's negative where the step releases energy. The product is the minimum in which this path ends, and may not be the lowest.", "eV": {"r²SCAN+rVV10": 0.53, "rev-vdW-DF2": 0.7, "RPBE": 0.98}, "agreement": "The slab's 2 methods with dispersion agree on the sign, and span 0.17 eV, or 32% of r²SCAN+rVV10's value. RPBE, without dispersion, has the same sign as r²SCAN+rVV10.", "zero_point_term_to_add_eV": {"r²SCAN+rVV10": -0.01}}, {"quantity": "reaction energy to the lowest product found", "definition": "The same equation's energy, to the lowest product of a separate search over sites and conformers, which a learned potential proposed and DFT relaxed. No path to that product was calculated. This case's series take this value. Its route or site, before it relaxed: over one Ag atom. In it H65 is bonded to Ag53, Ag58 and Ag54; H66 is bonded to Ag53, Ag56 and Ag52.", "eV": {"r²SCAN+rVV10": 0.18, "rev-vdW-DF2": 0.38, "RPBE": 0.66}, "agreement": "The slab's 2 methods with dispersion agree on the sign, and span 0.20 eV, or 111% of r²SCAN+rVV10's value. RPBE, without dispersion, has the same sign as r²SCAN+rVV10."}], "rate_constants": {"about": "log₁₀ of rates in s⁻¹ over one saddle at one site, by harmonic transition-state theory. Each takes its method's energies, and r²SCAN+rVV10's quantum vibrations of the atoms that the zero-point terms cover, with those under 50 cm⁻¹ raised to that. The spread is that of the methods with dispersion. It isn't the whole error, since tunnelling, other paths, anharmonic motion and the other atoms' entropy are left out. None is given where a barrier is too low for the theory, or from a molecule that the method binds by under 3kT. They haven't been checked against measurements, and aren't rates of growth or etching.", "tables": [{"of": "From the gas over the saddle. It's for a free site and an ideal gas at 1 Torr, and holds while adsorbed molecules mostly desorb again. None is given where they would mostly fill the site.", "rates": [{"celsius": 100, "log10_per_second": {"r²SCAN+rVV10": -8.6, "rev-vdW-DF2": -10.1, "RPBE": -14.2}, "spread_in_decades": 1.5}, {"celsius": 200, "log10_per_second": {"r²SCAN+rVV10": -5.9, "rev-vdW-DF2": -7.0, "RPBE": -10.3}, "spread_in_decades": 1.1}, {"celsius": 300, "log10_per_second": {"r²SCAN+rVV10": -4.1, "rev-vdW-DF2": -5.0, "RPBE": -7.8}, "spread_in_decades": 0.9}, {"celsius": 400, "log10_per_second": {"r²SCAN+rVV10": -2.8, "rev-vdW-DF2": -3.6, "RPBE": -5.9}, "spread_in_decades": 0.8}]}, {"of": "Backwards from the path's end over the saddle.", "rates": [{"celsius": 100, "log10_per_second": {"r²SCAN+rVV10": 6.2, "rev-vdW-DF2": 7.1, "RPBE": 6.7}, "spread_in_decades": 0.9}, {"celsius": 200, "log10_per_second": {"r²SCAN+rVV10": 7.7, "rev-vdW-DF2": 8.3, "RPBE": 8.0}, "spread_in_decades": 0.6}, {"celsius": 300, "log10_per_second": {"r²SCAN+rVV10": 8.6, "rev-vdW-DF2": 9.1, "RPBE": 8.9}, "spread_in_decades": 0.5}, {"celsius": 400, "log10_per_second": {"r²SCAN+rVV10": 9.2, "rev-vdW-DF2": 9.7, "RPBE": 9.5}, "spread_in_decades": 0.5}]}]}, "states": {"about": "All of these are r²SCAN+rVV10's, unless a key names another method. An atom's number is its place in the cell, and a bonded neighbour is any atom within about 1.3 times the sum of the covalent radii, which at a saddle can be a mere contact. Energies count from the surface before the step, with any arriving gas far away. An imaginary wavenumber is from DFT's curvature along a direction that the optimiser's model gave, so its size is a lower limit. Stiff vibrations are the harmonic ones above 1300 cm⁻¹, of the atoms around the reacting bonds alone. Where a molecule has no bound empty level, its LUMO is a state of its box. A d band's centre is taken from 10 eV below the Fermi level to 5 eV above. The dipole is the whole cell's, and is positive where its positive end is on top.", "in_order": [{"state": "the surface before the step", "is": "a minimum", "bonded_neighbours_Å": {"Ag52": "9 Ag at 2.87 to 2.88", "Ag53": "9 Ag at 2.87 to 2.88"}, "bader_charges_e": {"Ag52": -0.02, "Ag53": -0.02}, "work_function_eV": 4.51, "d_band_centres_from_the_fermi_level_eV": {"Ag52": -4.42, "Ag53": -4.42}, "dipole_e_Å": 0.0}, {"state": "the arriving gas", "is": "a molecule of H₂", "lengths_Å": {"H66–H65": 0.74}, "stiff_vibrations_per_cm": [4432], "bonded_neighbours_Å": {"H65": "H66 0.74", "H66": "H65 0.74"}, "bader_charges_e": {"H65": 0.0, "H66": 0.0}, "homo_lumo_gap_eV": {"r²SCAN+rVV10": 10.91}}, {"state": "the path's start", "is": "a minimum", "energy_eV": -0.04, "lengths_Å": {"H66–H65": 0.74, "H66–Ag53": 4.03, "H65–Ag52": 4.34}, "stiff_vibrations_per_cm": [4395], "bonded_neighbours_Å": {"Ag52": "9 Ag at 2.87 to 2.89", "Ag53": "9 Ag at 2.87 to 2.89", "H65": "H66 0.74", "H66": "H65 0.74"}, "bader_charges_e": {"Ag52": -0.02, "Ag53": -0.03, "H65": 0.0, "H66": -0.01, "sum over the atoms from the gas": -0.01}, "work_function_eV": 4.47, "dipole_e_Å": 0.03}, {"state": "the saddle", "is": "a saddle", "energy_eV": 1.06, "lengths_Å": {"H66–H65": 1.22, "H66–Ag53": 2.13, "H65–Ag52": 1.95}, "imaginary_wavenumber_per_cm": 1290, "bonded_neighbours_Å": {"Ag52": "H65 1.95, H66 1.96, 9 Ag at 2.81 to 3.07", "Ag53": "9 Ag at 2.88 to 2.93", "H65": "Ag52 1.95, Ag49 1.96", "H66": "Ag49 1.95, Ag52 1.96"}, "bader_charges_e": {"Ag52": 0.08, "Ag53": 0.01, "H65": -0.1, "H66": -0.1, "sum over the atoms from the gas": -0.2}, "work_function_eV": 4.48, "dipole_e_Å": 0.02, "other_bonds_since_the_reactants": "Ag49–H65 and Ag49–H66 formed"}, {"state": "the path's end", "is": "a minimum", "energy_eV": 0.53, "lengths_Å": {"H66–H65": 2.3, "H66–Ag53": 1.77, "H65–Ag52": 2.02}, "bonded_neighbours_Å": {"Ag52": "H65 2.02, H66 2.03, 9 Ag at 2.84 to 3.01", "Ag53": "H66 1.77, 9 Ag at 2.82 to 2.97", "H65": "Ag64 1.78, Ag52 2.02, Ag49 2.04", "H66": "Ag53 1.77, Ag49 2.01, Ag52 2.03"}, "bader_charges_e": {"Ag52": 0.13, "Ag53": 0.05, "H65": -0.22, "H66": -0.22, "sum over the atoms from the gas": -0.44}, "work_function_eV": 4.57, "dipole_e_Å": -0.03, "other_bonds_since_the_reactants": "Ag49–H65, Ag49–H66, Ag52–H66 and Ag64–H65 formed"}]}, "structures": {"about": "Positions in Å of the reacting groups and the atoms that hold them, with the vacuum along +z. The slab is periodic in its plane, so two bonded atoms may be printed a cell apart. The minima and saddles are r²SCAN+rVV10's.", "the path's start": "Ag49 -0.01 6.67 13.04; Ag52 1.43 4.16 13.04; Ag53 2.88 6.66 13.04; Ag64 -1.45 4.17 13.04; H65 -0.20 6.52 16.30; H66 0.43 6.90 16.23", "the saddle": "Ag49 -0.06 6.74 13.07; Ag52 1.47 4.08 13.07; Ag53 2.86 6.65 13.10; Ag64 -1.44 4.17 13.10; H65 0.18 5.10 14.12; H66 1.24 5.72 14.11", "the path's end": "Ag49 0.00 6.64 13.21; Ag52 1.42 4.18 13.21; Ag53 2.97 6.71 13.05; Ag64 -1.52 4.12 13.04; H65 -0.28 4.83 14.09; H66 1.71 6.00 14.07"}, "run_times": ["search for the step's paths with the learned potential PET-MAD and D3(BJ) (66 atoms): 630 s on 16 vCPUs (Intel Xeon).", "first guesses at the step's saddles with the learned potential PET-MAD and D3(BJ) (66 atoms): 94 s on 16 vCPUs (Intel Xeon).", "searches for saddles and their ends with a learned potential, and not DFT, 3 runs (66 atoms): 6 to 76 s each on one shared H100.", "turning groups about their bonds, with no energies: 1 s on 4 vCPUs (AMD EPYC).", "relaxations with a learned potential, and not DFT, 2 runs (66 atoms): 10 to 34 s each on one shared H100.", "checks of the proposed structures with the learned potential PET-MAD and D3(BJ), 2 runs (66 atoms): 16 to 50 s each on 8 vCPUs (AMD EPYC, Intel Xeon).", "r²SCAN+rVV10 relaxation in our DFT code, with the learned potential PET-MAD choosing the steps, 7 runs (64 to 66 atoms): 75 to 228 s each on 16 vCPUs (AMD EPYC).", "r²SCAN+rVV10 single point in our DFT code, with a search for lower electronic states, 10 runs (64 to 66 atoms): 396 to 541 s each on 16 vCPUs (AMD EPYC).", "r²SCAN+rVV10 relaxation of a molecule in our DFT code, with the learned potential PET-MAD choosing the steps (2 atoms): 11 s on 8 vCPUs (AMD EPYC).", "r²SCAN+rVV10 single point of a molecule in our DFT code, with a search for lower electronic states (2 atoms): 13 s on 8 vCPUs (AMD EPYC).", "r²SCAN+rVV10 search for saddles and their ends in our DFT code, with the learned potential PET-MAD choosing the steps (66 atoms): 1,662 s on 16 vCPUs (AMD EPYC).", "search for the lowest product with the learned potential PET-MAD and D3(BJ) (66 atoms): 126 s on 16 vCPUs (AMD EPYC).", "rev-vdW-DF2 single point in our DFT code, with a search for lower electronic states, 2 runs (64 to 66 atoms): 223 to 236 s each on 16 vCPUs (AMD EPYC).", "RPBE single point in our DFT code, with a search for lower electronic states, 2 runs (64 to 66 atoms): 202 to 381 s each on 16 vCPUs (AMD EPYC).", "rev-vdW-DF2 single point of a molecule in our DFT code, with a search for lower electronic states (2 atoms): 9 s on 8 vCPUs (AMD EPYC).", "RPBE single point of a molecule in our DFT code, with a search for lower electronic states (2 atoms): 5 s on 8 vCPUs (AMD EPYC).", "rev-vdW-DF2 single points on 3 structures in our DFT code, with a search for lower electronic states (66 atoms): 714 s on 16 vCPUs (AMD EPYC).", "RPBE single points on 3 structures in our DFT code, with a search for lower electronic states (66 atoms): 885 s on 16 vCPUs (AMD EPYC).", "r²SCAN+rVV10 force constants by finite differences in our DFT code, 4 runs (64 to 66 atoms): 446 to 852 s each on 16 vCPUs (AMD EPYC).", "r²SCAN+rVV10 force constants by finite differences in our DFT code (2 atoms): 19 s on 8 vCPUs (AMD EPYC)."]}